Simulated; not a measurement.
{"formula": "Fe2Ir", "space_group": "C2/m", "property": "magnetic ground state among collinear orders", "method": {"name": "r²SCAN", "program": "dft", "known_error": "On metals of V to Ni other than oxides and halides in our tests, it told rightly whether a magnet has a net moment or is an antiferromagnet in 82 of 96, made strong magnets' net moments 14% too large on average, and gave moments to 13 of 22 that have no magnetic order. Its competing phases and elements may have used any of our builds. Put on one zero, their energies agreed within 0.13 meV per atom in nine of ten, but about one magnetic run in fifty ended in another state."}, "notes": ["The moments are spins alone, and a site's is that within a sphere whose radius is about 0.4 of its atom's shortest bond.", "A label such as Fe2 counts that element's sites, in the structure's order.", "The values with spin–orbit coupling rest on a further run, with no atom moved and the spins started along c. All the others leave it out.", "Moments that are too large can reverse the polarisation's sign, as they do in iron.", "r²SCAN puts the magnetic metals Cr, Fe and Co too low in energy beside many of their compounds, so one that has been made can seem unstable, most of all where that element is among its competing phases.", "In our tests r²SCAN made most magnetic metals' net moments too large, a few by over half. A weak moment can be several times too large, and even a large one may not be real.", "The magnetic orders were compared without spin–orbit coupling, which is strong on Ir, and can change which is lowest."], "caution": "Some of these results are doubtful; see the notes after them.", "structure": {"cell": {"a": 9.436, "b": 2.914, "c": 5.962, "beta": 107.79}, "sites": [["Fe", "2a", 0, 0, 0], ["Fe", "2c", 0, 0, 0.5], ["Fe", "4i", 0.3359, 0, 0.164], ["Ir", "4i", 0.3383, 0, 0.679]], "relaxed_in": "r²SCAN", "starting_structure": "a calculated one from the Alexandria database"}, "values": {"magnetic_order": "ferromagnetic", "kind_of_order_is_decided_in_this_method": true, "net_moment_μB_per_formula_unit": 6.72, "magnetisation_T": 2.01, "site_moments_μB": {"Fe2": 3.13, "Fe1": 2.99, "Fe3": 3.07, "Ir": 0.79}, "spin_polarisation_at_fermi_level_percent": -30, "with_spin_orbit": {"sizes_of_spin_moments_μB": {"Fe": {"from": 2.97, "to": 3.13}, "Ir": 0.76}, "net_spin_moment_μB_per_formula_unit": 6.67}, "without_it_on_the_same_k_points": {"sizes_of_spin_moments_μB": {"Fe": {"from": 2.99, "to": 3.14}, "Ir": 0.78}, "net_spin_moment_μB_per_formula_unit": 6.72}, "list_of_orders": [{"order": "parallel spins", "energy_meV_per_magnetic_atom": 0}, {"order": "spins opposed in half of the Fe1–Fe3 pairs at 2.53 Å, none of the Fe2–Fe3 pairs at 2.58 Å, none of the Fe3–Fe3 pairs at 2.58 Å and half of the Fe1–Fe2 pairs at 2.98 Å", "energy_meV_per_magnetic_atom": 146}, {"order": "spins opposed in none of the Fe1–Fe3 pairs at 2.53 Å, none of the Fe2–Fe3 pairs at 2.58 Å, all of the Fe3–Fe3 pairs at 2.58 Å and none of the Fe1–Fe2 pairs at 2.98 Å", "energy_meV_per_magnetic_atom": 157}, {"order": "spins opposed in all of the Fe1–Fe3 pairs at 2.53 Å, none of the Fe2–Fe3 pairs at 2.58 Å, none of the Fe3–Fe3 pairs at 2.58 Å and all of the Fe1–Fe2 pairs at 2.98 Å", "energy_meV_per_magnetic_atom": 257}]}, "ground_state": {"method": "r²SCAN", "program": "dft", "energy_above_hull_meV_per_atom": 62}, "notes_on_the_results": {"notes": ["By their coarse meshes of k-points, the list's energies can be several meV off.", "The polarisation is averaged over about 0.1 eV, and is negative since it favours the minority spin.", "The crystal's relaxation began in space group Cm with 6 atoms in the primitive cell, and ended within 0.03 Å of the higher symmetry of space group C2/m.", "Another structure of this formula, one from Alexandria in space group Cmcm, lies 43 meV per atom below the crystal.", "This is the lowest state found from 21 collinear starts. The list's distances and energies, per Fe, are from rougher runs with fewer k-points, on the structure relaxed from parallel spins. One opposed order ends in a cell of another shape, which differs from this one by a strain of up to 11%, and lies 117 meV per Fe above this state. That isn't a coupling of the spins. The list leaves out further states, from +198 up."]}}